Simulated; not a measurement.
{"formula": "CsCrP2OS6", "space_group": "C2", "property": "refractive index and optical absorption", "method": {"name": "r²SCAN+rVV10 by independent particles, moved to HSE06's gap, without excitons, local fields, phonons or spin–orbit coupling", "program": "dft", "known_error": "We have no test on magnets, and in our tests on 54 other crystals with direct gaps over 1.2 eV, it missed the refractive index measured below the gap by 3% on average."}, "notes": ["HSE06 can hold up moments and open a false gap in a compound that is really a metal, as many with one d electron or a mixed valence are.", "The onsets share the error of HSE06's gap. In our tests on 44 magnetic insulators of 3d metals, HSE06 missed the measured gap, mostly an edge of absorption, by 0.7 eV on average, and was usually too wide.", "Coordinates of k are in the reciprocal axes of the conventional cell.", "The remaining notes are on the crystal's structure and ground state.", "Without a U, the gap in r²SCAN+rVV10 of a compound with moments on an open d shell can be several times too narrow.", "r²SCAN+rVV10 can choose the wrong magnetic order, or give one to a crystal that really has none."], "caution": "Some of these results are doubtful; see the notes after them.", "values": {"refractive_index_at_long_wavelengths": 2.26, "electronic_permittivity": 5.12, "refractive_index_at_589_nm": 2.46, "refractive_index_at_589_nm_by_polarisation": {"at 29° from c": 2.24, "along b": 2.37, "at 22° from a": 2.74}, "birefringence_at_long_wavelengths": 0.245, "birefringence_at_589_nm": 0.5, "abbe_number": null, "onset_of_direct_absorption_at_1_per_μm_eV": 1.36, "onset_above_band_gap_eV": 0.02, "onset_of_direct_absorption_at_10_per_μm_eV": 2.28, "direct_absorption_at_589_nm_per_μm": 0.94, "efficiency_of_an_ideal_solar_cell_0.5_μm_thick_by_direct_absorption_percent": 28.7}, "structure": {"cell": {"a": 5.878, "b": 10.073, "c": 9.34, "beta": 97.39}, "sites": [["Cs", "2a", 0, 0, 0], ["Cr", "2b", 0, 0.3814, 0.5], ["P", "4c", 0.0397, 0.7288, 0.6573], ["O", "2b", 0, 0.6508, 0.5], ["S", "4c", 0.0416, 0.607, 0.1957], ["S", "4c", 0.1135, 0.2644, 0.3095], ["S", "4c", 0.1398, 0.9037, 0.3595]], "relaxed_in": "r²SCAN+rVV10", "starting_structure": "a calculated one from the Open Quantum Materials Database"}, "ground_state": {"method": "r²SCAN+rVV10", "program": "dft", "energy_above_hull_meV_per_atom": 184, "magnetic_order": "ferromagnetic", "kind_of_order_is_decided_in_this_method": false}, "notes_on_the_results": {"notes": ["Every transition is moved up by 0.77 eV, which makes the least direct gap 1.35 eV, as in HSE06. The band gap in HSE06 is 1.33 eV, and without phonons nothing is absorbed between the two.", "The transition across r²SCAN+rVV10's least direct gap, at a point near k = (0.24, 1, 0.13), is weak: its Kane energy 2|p|²/m is 0.12 eV, as a mean over polarisations. No transition at that point up to 3.0 eV higher has a mean Kane energy of 1 eV.", "Some polarisation reaches 1 per μm at 1.35 eV, and at 1.62 eV all of them do, a spread of 0.27 eV. The first polarisation lies at 3° from a and the last at 22° from c, 64° apart.", "Up to 8 eV, the mean ε₂, smoothed by 0.1 eV, has peaks of 1.1 at 1.5 eV, 1.4 at 2.3 eV, 3.3 at 4.4 eV and 4.8 at 6.6 eV.", "Light of 589 nm lies above the direct gap, so the index there is the real part of a complex one, which we haven't tested and which can change fast with the wavelength. The mean index rises by 0.2486 from 656 to 486 nm, for an Abbe number of 5.9, which doesn't count, since the crystal absorbs at or near those wavelengths.", "Sunlight (AM1.5G) offers 35.2 mA/cm² above the band gap of 1.33 eV, of which a film 500 nm thick on a mirror, with no reflection at its front, absorbs 30.3. With only the radiative loss of a perfect absorber with that gap, a film's efficiency would be 28.7%. That is as uncertain as the absorption near the edge.", "The shift exceeds the gap that it corrects, so the strength of the absorption near the edge is uncertain. Where that absorption is strong, the index is uncertain too, even at long wavelengths. In a magnet one shift for all transitions is crude, and those within an ion's own shell, which colour many such crystals, are missing.", "The remaining notes are on the crystal's structure and ground state.", "The crystal's relaxation moved far from the starting structure.", "The magnetic order is undecided, since the lowest states are too close to rank with confidence."]}, "run_times": {"this_property": ["HSE06 single point with band energies (11 atoms, 24 k-points, bands at 7 k-points, spin-polarised): 80 s on 16 vCPUs (Intel Xeon).", "r²SCAN+rVV10 single point with independent-particle optics (11 atoms, 196 k-points, 95 bands, k·p interpolation between the k-points, spin-polarised): 2.4 min on 16 vCPUs (Intel Xeon).", "r²SCAN+rVV10 single point with independent-particle optics (11 atoms, 196 k-points, 1 k-point for the optics, 22 empty bands, spin-polarised): 70 s on 16 vCPUs (Intel Xeon).", "Together these used 79 vCPU-minutes."]}}